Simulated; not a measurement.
{"formula": "YbIn2S4", "space_group": "Cccm", "property": "a calculation that gave no result", "of": {"calculation": "the electrons' response", "settings": {"functional": "hse06"}}, "method": {"name": "the electrons' response in HSE06, for the crystal as relaxed in r²SCAN", "program": "dft"}, "notes": ["The remaining notes are on the crystal's structure and ground state.", "r²SCAN binds trivalent Yb too weakly, by about 0.6 eV for each Yb atom beyond its usual error, and divalent YbCl₂ by 0.4, in our tests against measurement.", "r²SCAN puts ytterbium's filled 4f states too high, so the real gap may be much wider than r²SCAN's."], "structure": {"cell": {"a": 6.573, "b": 10.042, "c": 10.129}, "sites": [["Yb", "4a", 0, 0, 0.25], ["In", "8l", 0.0043, 0.2844, 0], ["S", "8k", 0.25, 0.25, 0.1848], ["S", "8l", 0.2092, 0.9322, 0]], "relaxed_in": "r²SCAN", "starting_structure": "a calculated one from the Materials Project"}, "ground_state": {"method": "r²SCAN", "program": "dft", "energy_above_hull_meV_per_atom": 66, "magnetic_order": "none"}, "notes_on_the_results": {"notes": ["The hybrid's run starts from a semilocal one with whole bands filled, and that did not reach self-consistency, as can happen where it has no gap.", "The remaining notes are on the crystal's structure and ground state.", "Spin–orbit coupling takes the ground state's density of states at the Fermi level from 0.00 to 5.62 per eV per atom."]}, "run_times": {"this_calculation": ["HSE06 single point (14 atoms, 32 k-points): 1.8 min on 16 vCPUs (Intel Xeon).", "HSE06 DFPT permittivity and Born charges with their ground state, with its SCF unconverged, 2 runs (14 atoms, 32 k-points): 26 to 38 s each on 32 vCPUs (Intel Xeon).", "Together these used 63 vCPU-minutes."]}}